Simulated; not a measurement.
{"formula": "CsFe3(SeO3)2F6", "space_group": "P-3m1", "property": "band gap and magnetic moments under pressure", "method": {"name": "r²SCAN+U (U = 2.5 eV on Fe), from cells of slightly less and more volume with the shape and atoms relaxed, at 0 K", "program": "dft", "known_error": "In our tests of r²SCAN on nine mostly stiff crystals without moments, the gap's dE/d ln V was on average 1.0 eV from the measured one and its dE/dP 7 meV per GPa, though a soft crystal's error per GPa can be many times that, and those tests say nothing of a magnet's slopes."}, "notes": ["The remaining notes are on the crystal's structure and ground state.", "In our tests on oxides, the gap in r²SCAN with a U missed measured ones by 0.5 eV on average, and was about as often too wide as too narrow.", "r²SCAN+U can choose the wrong magnetic order, or give one to a crystal that really has none."], "caution": "Some of these results are doubtful; see the notes after them.", "structure": {"cell": {"a": 5.48, "c": 10.598}, "sites": [["Cs", "1a", 0, 0, 0], ["Fe", "1b", 0, 0, 0.5], ["Fe", "2d", "1/3", "2/3", 0.2775], ["Se", "2d", "1/3", "2/3", 0.7436], ["O", "6i", 0.4917, 0.5083, 0.8202], ["F", "6i", 0.1667, 0.8333, 0.3947]], "relaxed_in": "r²SCAN+U (U = 2.5 eV on Fe)", "starting_structure": "a calculated one from the Open Quantum Materials Database"}, "values": {"gap_slope_with_pressure_meV_per_GPa": 28.3, "gap_slope_with_log_volume_eV": -0.99, "least_direct_gap_slope_with_log_volume_eV": null, "log_moment_slope_with_log_volume": 0.01, "hydrostatic_bulk_modulus_GPa": 34.9}, "ground_state": {"method": "r²SCAN+U", "program": "dft", "energy_above_hull_meV_per_atom": 0, "band_gap_eV": 2.61, "magnetic_order": "ferrimagnetic", "kind_of_order_is_decided_in_this_method": false}, "notes_on_the_results": {"notes": ["With 2% less and more volume (steps of 0.02 in ln V), and the shape and atoms relaxed, in the same magnetic order, the pressure changes by +0.74 and −0.66 GPa, which is a bulk modulus of 34.9 GPa. Each 1% of volume changes a by 0.07% and c by 0.86%.", "The r²SCAN+U gap changes by +19 meV when squeezed and by −20 meV when stretched, so dE/d ln V is −0.99 eV and dE/dP is 28.3 meV per GPa.", "The least direct gap changes by −3 meV when squeezed and by −11 meV when stretched. Those make no single slope. The squeezed side alone gives a dE/d ln V of 0.13 eV and the stretched side −0.57, and neither counts as a result.", "The integral of the spin density's size, which is 0.80 μB per atom, changes by −0.01% when squeezed and by +0.01% when stretched, so d ln m/d ln V is 0.01. The net moment doesn't change.", "A slope of under 1 eV in the volume is within the method's error, so even its sign is unsure.", "The remaining notes are on the crystal's structure and ground state.", "The magnetic order is undecided, since the lowest states are too close to rank with confidence."]}, "run_times": {"this_property": ["r²SCAN+U relaxation in a fixed cell, 5 runs (18 atoms, 196 k-points, spin-polarised): from 14 s (1 step) to 35 s (6 steps) on 16 vCPUs (AMD EPYC), summing to 2.2 min.", "r²SCAN+U single point with band energies, 3 runs (18 atoms, 196 k-points, bands at 39 k-points, spin-polarised): 16 to 26 s each on 16 vCPUs (AMD EPYC), summing to 67 s.", "Together these used 54 vCPU-minutes."]}}